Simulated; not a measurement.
{"formula": "Nd2B8O15", "space_group": "P2/c", "property": "Bader charges", "method": {"name": "r²SCAN, with Bader's analysis of the density", "program": "our DFT code", "known_error": "In our tests on ten compounds of lanthanides with 4f in the core, our DFT code's charge on the lanthanide was 0.03 to 0.08 e higher than VASP's, and no other element's differed by more."}, "notes": ["Sites are numbered by element in the order of the structure's list, and are given only where an element's atoms differ by 0.05 e or more.", "A Bader charge is not an oxidation state: in a salt it's usually smaller, and in an alloy it also counts how the atoms share the space.", "Our own script averages the atoms' charges, and gives any maximum of the density on a bond between two like atoms of a non-metal or metalloid to those atoms.", "The remaining notes are on the crystal's structure and ground state.", "Nd is calculated as trivalent, with its 4f electrons held in the core, so their moment and levels are left out. Its PAW file is pslibrary's, regenerated with an added f projector that was set by agreement with VASP.", "The gap in r²SCAN is usually too narrow, but the 4f levels that are left out, above all Pr's and Tb's, can really lie inside a wide gap, and make the real one narrower still."], "structure": {"cell": {"a": 9.115, "b": 4.199, "c": 12.467, "beta": 116.95}, "sites": [["Nd", "4g", 0.1417, 0.2391, 0.4476], ["B", "4g", 0.1059, 0.2854, 0.7037], ["B", "4g", 0.283, 0.2294, 0.234], ["B", "4g", 0.4057, 0.2844, 0.8734], ["B", "4g", 0.4126, 0.2078, 0.0852], ["O", "2e", 0, 0.8531, 0.25], ["O", "4g", 0.0253, 0.2433, 0.5777], ["O", "4g", 0.1397, 0.3774, 0.2358], ["O", "4g", 0.2768, 0.1206, 0.7628], ["O", "4g", 0.2853, 0.2749, 0.1213], ["O", "4g", 0.3372, 0.3108, 0.9587], ["O", "4g", 0.4279, 0.3761, 0.3389], ["O", "4g", 0.4413, 0.1302, 0.5883]], "relaxed_in": "r²SCAN", "starting_structure": "a calculated one from the Materials Project"}, "values": {"mean_charges_e": {"Nd": 2.32, "B": 2.44, "O": -1.61}, "charges_of_unlike_sites_e": {"O1": -1.62, "O2": -1.53, "O3": -1.61, "O4": -1.63, "O5": -1.62, "O6": -1.62, "O7": -1.64, "O8": -1.63}, "mean_basin_volumes_Å3": {"Nd": 15.9, "B": 1.1, "O": 11.4}}, "ground_state": {"method": "r²SCAN", "program": "our DFT code", "energy_above_hull_meV_per_atom": 10, "magnetic_order_without_4f_moments": "none"}, "run_times": {"this_property": ["Our DFT code, r²SCAN single point with Bader charges (50 atoms, 96 k-points): 49 s on 16 vCPUs (AMD EPYC)."]}}